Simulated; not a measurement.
{"case": "B in place of Si at the interface of β-Si₃N₄ on Si(111)", "method": "The results below are calculated by density functional theory, and not measured. Each follows the name of its functional. The learned potential PET-MAD relaxed 272 starting structures. From its lowest, undistorted sites and displacements of the best, r²SCAN in our DFT code (PAW, 500 eV, Gaussian smearing of 0.1 eV) relaxed 31 to 0.02 eV/Å on a shifted 3×3 k-mesh, and gave the listed sites' values on 6×6. The slab has a dipole correction. Its two ends are held, at the distance that PET-MAD's relaxation or else the clean cell gave, unless r²SCAN's stress across it was over 0.3 GPa and so reset that. HSE06, also in our DFT code, ran on the whole cell at r²SCAN's structures. Its value is its difference from r²SCAN on 3×3, added to r²SCAN's. Taking that on 2×2 instead moves the energies and shifts that are given by up to 0.08 eV. Band edges are the bulk crystal's in the same functional, placed in the cell by the potential at its atoms. A site has spin only where a moment is given, but HSE06 also allows it on the others that have no wide gap. Nothing has spin–orbit coupling.", "check_against_measurements": "This method failed its check against measurements: at Si/SiO₂, r²SCAN missed six segregation energies from silicon's interior by 0.46 eV (root mean square), binding all five donors and acceptors 0.4 to 0.5 eV too weakly, and HSE06 did no better. Four energies that involve the oxide's interior put the dopant 2.5 to 4.6 eV too high there, and five potential steps missed measured changes in the band offset, mostly at unknown densities of dopant, by 1.06 eV, against 0.64 eV for guessing no change. No measurement tested the offsets themselves, which site is lowest, or any interface but SiO₂ on Si and on SiC.", "numerical_checks": "In 13 cases at insulators, r²SCAN single points in VASP came within 0.06 eV of our DFT code's for one segregation energy each and any shift, and a finer k-mesh moved those by up to 0.03 eV. A longer search found one lower site for that energy, of N by 0.18 eV, and a form of Se in Si that only a dense sheet can take.", "limits": "This is one ordered interface at 0 K, with one dopant atom in each cell. It has no steps, dislocations, vacancies, clusters or second phases, which can dominate a real sample, and nothing tests whether so much of the dopant would dissolve.", "interface": "Calculated figures here are r²SCAN's, unless another method is named. The slab has 32 Å of Si(111), at r²SCAN's lattice constant (a = 5.444 Å), under 14 Å of β-Si₃N₄. The β-Si₃N₄ is stretched by 1.2% in the plane. It is a (0001) film, with one cell on 2×2 of silicon's, and three more Si and two more N atoms join the two crystals. No bond dangles, and hydrogen closes both outer faces. The cell has six Si atoms that bond both to N and to the semiconductor, with which they are counted. They lie over 3.2 Å of height, and of them one has one N neighbour, two have two N neighbours and three have three N neighbours. Five N atoms each bridge two or three of them. The joint is strained, with Si–Si bonds of 2.29 to 2.52 Å and distorted angles, so a dopant can gain by easing it. Joints of 16 compositions were annealed by switching bonds under a model of springs. The learned potential PET-MAD picked and annealed eight fully bonded ones, and this was the lowest of those in r²SCAN, by 0.54 eV a cell. It is a model, and not a measured structure. It was relaxed in r²SCAN with its top free, and its outer atoms at both ends are held from then on. Two dozen coolings of 3 ps with PET-MAD, which began at 700 to 1900 K, all returned to it.", "definitions": "The segregation energy is that of the cell with B on the lowest site found at the interface, less that with it on the lowest found in one side's interior, both in place of Si. It is negative where the dopant prefers the interface, which reaches from about 4.0 Å under the boundary to 2.8 Å over it. The boundary is the height at which Si, below, meets β-Si₃N₄. The energies in sites count from that lowest site at the interface. Every cell is neutral and has one dopant, so in an interior too the dopants form a sheet. Its carriers can pass to the other side, 1 to 2 nm away, so that reference isn't a bulk crystal's at a set Fermi level. The shift, or potential step, is the rise that the dopant gives to the bands of β-Si₃N₄ against those of Si, from the electrostatic potential at each side's deep atoms. An offset is the edge of β-Si₃N₄ less that of Si. B was also tried in place of N or as an interstitial, with DFT only where the potential put that near the lowest. Sites that replace different atoms are compared at the chemical potentials that the crystals Si and Si₃N₄ set.", "warnings": ["There is no value at a lower density, so how far the results are from a lone dopant's is untested.", "Some of these results are doubtful; see the notes after them."], "dopant_density_in_1e14_per_cm2": 1.95, "segregation_energy_eV": {"from the interior of Si": {"r2SCAN": -0.13, "HSE06": -0.14}, "from the interior of β-Si₃N₄": {"r2SCAN": -2.08, "HSE06": -1.97}}, "potential_step_eV": {"r2SCAN": 0.33, "HSE06": 0.26}, "lowest_site_at_the_interface": {"relaxed_in": "r2SCAN", "place": "the third atomic layer of Si", "sort": "in place of Si", "height_over_the_boundary_A": -3.7, "neighbours": "4 Si at 2.01 to 2.17 Å", "replaces_atom": 7}, "partition_energy_eV": {"inside β-Si₃N₄ less inside Si": {"r2SCAN": 1.95, "HSE06": 1.83}}, "band_offsets_eV": {"r2SCAN": {"clean": {"valence": -1.01, "conduction": 3.31}}, "HSE06": {"clean": {"valence": -1.31, "conduction": 3.44}}}, "over_all_sorts_of_site_in_r2SCAN": {"lowest_sort": {"at the interface": "in place of Si", "inside Si": "in place of Si", "inside β-Si₃N₄": "in place of N"}, "segregation_energy_eV": {"from the interior of Si": -0.13, "from the interior of β-Si₃N₄": -1.37}, "potential_step_eV": 0.33}, "sites": [{"relaxed_in": "r2SCAN", "place": "the interior of Si", "sort": "in place of Si", "height_over_the_boundary_A": -15.4, "neighbours": "4 Si at 2.06 to 2.13 Å", "replaces_atom": 33, "counts_as_the_interface": false, "energy_eV": {"r2SCAN": 0.13, "HSE06": 0.14}}, {"relaxed_in": "r2SCAN", "place": "the sixth atomic layer of Si", "sort": "in place of Si", "height_over_the_boundary_A": -9.1, "neighbours": "4 Si at 2.06 to 2.13 Å", "replaces_atom": 17, "counts_as_the_interface": false, "energy_eV": {"r2SCAN": 0.1}, "raises_the_upper_ends_levels_against_the_lowers_by_eV": {"r2SCAN": 0.2}}, {"relaxed_in": "r2SCAN", "place": "the third atomic layer of Si", "sort": "in place of Si", "height_over_the_boundary_A": -3.7, "neighbours": "4 Si at 2.01 to 2.17 Å", "replaces_atom": 7, "counts_as_the_interface": true, "energy_eV": {"r2SCAN": 0.0, "HSE06": 0.0}, "potential_step_eV": {"r2SCAN": 0.33, "HSE06": 0.26}}, {"relaxed_in": "r2SCAN", "place": "the third atomic layer of Si", "sort": "in place of Si", "height_over_the_boundary_A": -3.6, "neighbours": "4 Si at 2.06 to 2.16 Å", "replaces_atom": 6, "counts_as_the_interface": true, "energy_eV": {"r2SCAN": 0.06}, "potential_step_eV": {"r2SCAN": 0.47}}, {"relaxed_in": "r2SCAN", "place": "the second atomic layer of Si", "sort": "in place of Si", "height_over_the_boundary_A": -2.9, "neighbours": "4 Si at 2.01 to 2.15 Å", "replaces_atom": 3, "counts_as_the_interface": true, "energy_eV": {"r2SCAN": 0.01, "HSE06": 0.01}, "potential_step_eV": {"r2SCAN": 0.42, "HSE06": 0.32}}, {"relaxed_in": "r2SCAN", "place": "the first atomic layer of Si", "sort": "in place of Si", "height_over_the_boundary_A": -0.1, "neighbours": "2 N at 1.42 to 1.47 Å and 1 Si at 2.08 Å", "replaces_atom": 162, "moved_off_that_site_A": 0.7, "moment_muB": {"r2SCAN": 1.0}, "counts_as_the_interface": true, "energy_eV": {"r2SCAN": 0.05}, "potential_step_eV": {"r2SCAN": 0.13}}, {"relaxed_in": "r2SCAN", "place": "the interior of β-Si₃N₄", "sort": "in place of N", "height_over_the_boundary_A": 5.8, "neighbours": "1 N at 1.84 Å and 3 Si at 1.92 to 1.93 Å", "replaces_atom": 113, "moved_off_that_site_A": 0.6, "counts_as_the_interface": false, "energy_eV": {"r2SCAN": 1.37}, "raises_the_upper_ends_levels_against_the_lowers_by_eV": {"r2SCAN": 0.56}}, {"relaxed_in": "r2SCAN", "place": "the interior of β-Si₃N₄", "sort": "in place of Si", "height_over_the_boundary_A": 6.4, "neighbours": "4 N at 1.57 to 1.75 Å", "replaces_atom": 114, "moment_muB": {"r2SCAN": 0.9}, "counts_as_the_interface": false, "energy_eV": {"r2SCAN": 2.08, "HSE06": 1.97}, "raises_the_upper_ends_levels_against_the_lowers_by_eV": {"r2SCAN": 0.66}}, {"relaxed_in": "r2SCAN", "place": "the interior of β-Si₃N₄", "sort": "in place of N", "height_over_the_boundary_A": 7.2, "neighbours": "1 N at 1.85 Å and 3 Si at 1.93 Å", "replaces_atom": 120, "moved_off_that_site_A": 0.6, "counts_as_the_interface": false, "energy_eV": {"r2SCAN": 1.39}, "raises_the_upper_ends_levels_against_the_lowers_by_eV": {"r2SCAN": 0.58}}], "change_in_an_electrons_potential_energy": {"about": "In r²SCAN, with the dopant on that lowest site: the median over the other atoms in slices of 4 Å, against the deep atoms of Si.", "height_over_the_boundary_A": [-31, -26, -22, -18, -14, -9, -6, -2, 2, 6, 10, 13], "eV": [-0.01, -0.01, 0.0, 0.02, 0.06, 0.15, 0.3, 0.33, 0.33, 0.33, 0.33, 0.33]}, "structures": {"about": "Cartesian positions in Å, both relaxed in r²SCAN. The doped one has the lowest site at the interface, and began from PET-MAD's relaxed structure. Atoms count from 1.", "cell": [[7.6995, 0.0, 0.0], [-3.8497, 6.668, 0.0], [0.0, 0.0, 61.1867]], "boundary_z": 39.87, "held_atoms": [73, 74, 75, 76, 77, 78, 79, 80, 81, 82, 83, 84, 141, 142, 143, 144, 145, 146, 147, 148, 149, 150, 151, 152, 153, 154, 155, 156, 157, 158, 159, 160], "clean": ["Si 3.750 6.502 36.898", "Si 1.834 3.256 37.128", "Si -1.884 3.463 36.876", "Si 4.065 0.422 37.295", "Si 0.085 4.709 36.473", "Si 3.756 4.308 36.188", "Si 5.876 1.226 36.055", "Si 1.916 1.044 36.370", "Si 0.034 4.540 34.046", "Si 3.810 4.381 33.852", "Si 5.803 1.128 33.760", "Si 1.950 1.069 33.980", "Si 3.827 2.180 33.062", "Si 1.927 5.553 33.076", "Si -1.929 5.529 33.172", "Si 0.065 2.290 33.196", "Si 3.839 2.201 30.722", "Si 1.928 5.550 30.732", "Si -1.918 5.542 30.802", "Si 0.041 2.255 30.815", "Si 0.018 0.019 30.022", "Si 1.936 3.336 29.940", "Si -1.910 3.323 30.006", "Si -0.007 6.646 29.961", "Si 0.014 0.008 27.652", "Si 1.931 3.332 27.596", "Si -1.912 3.328 27.642", "Si -0.001 6.655 27.609", "Si 0.001 4.437 26.823", "Si 3.866 4.452 26.853", "Si 5.783 1.106 26.852", "Si 1.930 1.107 26.827", "Si 0.003 4.440 24.470", "Si 3.862 4.448 24.491", "Si 5.783 1.108 24.491", "Si 1.929 1.107 24.473", "Si 3.858 2.223 23.704", "Si 1.933 5.554 23.701", "Si -1.920 5.554 23.686", "Si 0.004 2.217 23.690", "Si 3.857 2.222 21.344", "Si 1.932 5.554 21.342", "Si -1.921 5.554 21.332", "Si 0.004 2.219 21.334", "Si -3.846 6.665 20.548", "Si 1.930 3.332 20.555", "Si -1.921 3.331 20.549", "Si 3.856 -0.001 20.555", "Si -3.847 6.666 18.192", "Si 1.929 3.332 18.197", "Si -1.921 3.332 18.193", "Si 3.855 -0.001 18.197", "Si 0.004 4.444 17.411", "Si 3.853 4.443 17.407", "Si 5.778 1.110 17.407", "Si 1.929 1.110 17.410", "Si 0.003 4.444 15.053", "Si 3.852 4.444 15.051", "Si 5.777 1.110 15.050", "Si 1.928 1.110 15.052", "Si 3.852 2.222 14.265", "Si 1.927 5.556 14.265", "Si -1.923 5.556 14.266", "Si 0.002 2.222 14.266", "Si 3.851 2.222 11.908", "Si 1.926 5.556 11.908", "Si -1.924 5.556 11.909", "Si 0.001 2.222 11.909", "Si -3.849 6.668 11.123", "Si 1.925 3.334 11.122", "Si -1.924 3.334 11.123", "Si 0.001 6.668 11.123", "Si 0.000 0.000 8.771", "Si 1.925 3.334 8.771", "Si -1.925 3.334 8.771", "Si 3.850 0.000 8.771", "Si 0.000 4.445 7.985", "Si 3.850 4.445 7.985", "Si 5.775 1.111 7.985", "Si 1.925 1.111 7.985", "H 0.000 4.445 6.500", "H 3.850 4.445 6.500", "H 5.775 1.111 6.500", "H 1.925 1.111 6.500", "N -0.601 5.926 40.351", "Si 1.660 0.026 40.510", "Si -0.329 4.212 40.524", "Si 4.643 0.295 40.396", "N 1.841 1.785 40.520", "N -1.924 3.444 40.427", "N 2.351 6.130 40.413", "N 3.290 3.790 41.828", "Si 4.868 3.040 41.846", "Si 3.110 5.524 41.881", "Si 1.897 2.754 41.949", "N 4.636 1.298 41.854", "N -2.985 6.196 41.982", "N 0.486 3.797 42.011", "N -0.580 5.993 43.371", "Si 1.681 0.035 43.406", "Si -0.401 4.257 43.404", "Si 4.672 0.362 43.332", "N 1.861 1.775 43.391", "N -1.989 3.513 43.326", "N 2.256 6.024 43.329", "N 3.257 3.786 44.790", "Si 4.857 3.077 44.784", "Si 3.063 5.522 44.795", "Si 1.855 2.746 44.830", "N 4.685 1.336 44.786", "N -3.041 6.238 44.834", "N 0.427 3.757 44.846", "N -0.599 6.004 46.270", "Si 1.652 0.035 46.279", "Si -0.407 4.268 46.277", "Si 4.655 0.375 46.244", "N 1.832 1.775 46.274", "N -2.002 3.548 46.244", "N 2.226 6.023 46.242", "N 3.245 3.786 47.701", "Si 4.844 3.085 47.691", "Si 3.049 5.521 47.696", "Si 1.842 2.749 47.714", "N 4.672 1.344 47.695", "N -3.055 6.238 47.717", "N 0.419 3.768 47.722", "N -0.608 6.008 49.181", "Si 1.641 0.042 49.166", "Si -0.417 4.271 49.164", "Si 4.650 0.377 49.149", "N 1.816 1.782 49.157", "N -2.011 3.550 49.142", "N 2.221 6.024 49.141", "N 3.239 3.787 50.614", "Si 4.837 3.082 50.588", "Si 3.050 5.524 50.590", "Si 1.830 2.755 50.600", "N 4.668 1.338 50.598", "N -3.054 6.247 50.609", "N 0.404 3.774 50.611", "N -0.613 6.010 52.189", "Si 1.636 0.048 52.069", "Si -0.424 4.271 52.068", "Si 4.649 0.376 52.059", "N 1.835 1.779 52.029", "N -2.022 3.577 52.020", "N 2.199 6.006 52.019", "N 3.236 3.788 53.620", "Si 4.842 3.139 53.479", "Si 2.994 5.503 53.480", "Si 1.870 2.722 53.487", "N 4.684 1.425 53.425", "N -3.141 6.222 53.433", "N 0.465 3.716 53.435", "H 5.633 3.572 54.653", "H 2.220 5.972 54.652", "H 1.851 1.821 54.662", "H 4.389 0.978 54.283", "H -2.613 6.195 54.294", "H 0.223 4.189 54.295", "Si 3.565 6.655 39.203", "Si 0.991 2.719 39.279", "Si 5.759 2.483 38.946", "N -0.389 1.714 38.982", "N 4.589 1.159 38.896"], "doped": ["Si 3.584 6.717 36.863", "Si 1.850 3.305 37.146", "Si -1.890 3.284 36.815", "Si 4.201 0.486 37.233", "Si 0.047 4.688 36.518", "Si 3.791 4.402 36.315", "B 5.818 1.215 36.170", "Si 1.938 1.068 36.430", "Si 0.040 4.568 34.127", "Si 3.804 4.456 33.968", "Si 5.793 1.180 34.159", "Si 1.946 1.139 34.069", "Si 3.879 2.216 33.243", "Si 1.927 5.659 33.238", "Si -1.922 5.581 33.281", "Si 0.015 2.303 33.342", "Si 3.862 2.251 30.895", "Si 1.932 5.615 30.893", "Si -1.916 5.592 30.919", "Si 0.020 2.286 30.969", "Si 0.018 0.063 30.146", "Si 1.938 3.380 30.133", "Si -1.906 3.369 30.134", "Si 0.002 6.701 30.103", "Si 0.015 0.046 27.782", "Si 1.935 3.371 27.774", "Si -1.909 3.368 27.774", "Si 0.005 6.700 27.752", "Si 0.012 4.475 26.975", "Si 3.863 4.486 26.997", "Si 5.787 1.146 26.984", "Si 1.934 1.151 26.975", "Si 0.010 4.473 24.619", "Si 3.861 4.478 24.634", "Si 5.786 1.141 24.625", "Si 1.933 1.143 24.619", "Si 3.860 2.255 23.841", "Si 1.936 5.585 23.839", "Si -1.916 5.586 23.838", "Si 0.008 2.251 23.831", "Si 3.859 2.249 21.482", "Si 1.934 5.581 21.480", "Si -1.917 5.581 21.479", "Si 0.007 2.246 21.475", "Si -3.842 6.691 20.690", "Si 1.933 3.358 20.692", "Si -1.918 3.358 20.690", "Si 3.858 0.024 20.695", "Si -3.844 6.686 18.332", "Si 1.931 3.353 18.334", "Si -1.919 3.353 18.333", "Si 3.856 0.019 18.336", "Si 0.006 4.464 17.548", "Si 3.855 4.463 17.545", "Si 5.780 1.129 17.547", "Si 1.931 1.129 17.547", "Si 0.005 4.459 15.189", "Si 3.854 4.458 15.188", "Si 5.779 1.124 15.189", "Si 1.929 1.124 15.189", "Si 3.853 2.235 14.401", "Si 1.928 5.569 14.401", "Si -1.921 5.569 14.402", "Si 0.004 2.235 14.402", "Si 3.852 2.230 12.044", "Si 1.927 5.564 12.044", "Si -1.922 5.564 12.044", "Si 0.002 2.230 12.044", "Si -3.848 6.675 11.257", "Si 1.927 3.341 11.257", "Si -1.923 3.341 11.257", "Si 0.002 6.675 11.257", "Si 0.000 0.000 8.904", "Si 1.925 3.334 8.904", "Si -1.925 3.334 8.904", "Si 3.850 0.000 8.904", "Si 0.000 4.445 8.119", "Si 3.850 4.445 8.119", "Si 5.775 1.111 8.119", "Si 1.925 1.111 8.119", "H 0.000 4.445 6.634", "H 3.850 4.445 6.634", "H 5.775 1.111 6.634", "H 1.925 1.111 6.634", "N -0.608 5.912 40.357", "Si 1.657 0.010 40.504", "Si -0.338 4.199 40.524", "Si 4.633 0.285 40.392", "N 1.849 1.767 40.520", "N -1.934 3.440 40.425", "N 2.337 6.113 40.419", "N 3.284 3.777 41.830", "Si 4.862 3.029 41.845", "Si 3.101 5.510 41.883", "Si 1.895 2.738 41.948", "N 4.632 1.288 41.853", "N -2.993 6.186 41.976", "N 0.481 3.780 42.007", "N -0.584 5.981 43.368", "Si 1.676 0.022 43.403", "Si -0.404 4.246 43.401", "Si 4.668 0.352 43.331", "N 1.857 1.762 43.392", "N -1.993 3.503 43.324", "N 2.250 6.013 43.331", "N 3.254 3.776 44.790", "Si 4.853 3.067 44.782", "Si 3.059 5.512 44.796", "Si 1.851 2.736 44.829", "N 4.681 1.327 44.785", "N -3.045 6.227 44.833", "N 0.424 3.747 44.844", "N -0.602 5.996 46.268", "Si 1.649 0.027 46.278", "Si -0.409 4.260 46.275", "Si 4.652 0.368 46.244", "N 1.829 1.767 46.274", "N -2.005 3.540 46.242", "N 2.224 6.015 46.243", "N 3.242 3.780 47.700", "Si 4.842 3.080 47.691", "Si 3.047 5.515 47.697", "Si 1.839 2.743 47.713", "N 4.669 1.338 47.694", "N -3.057 6.232 47.717", "N 0.417 3.762 47.720", "N -0.609 6.005 49.181", "Si 1.640 0.038 49.165", "Si -0.418 4.267 49.163", "Si 4.649 0.373 49.149", "N 1.815 1.778 49.157", "N -2.012 3.546 49.141", "N 2.220 6.021 49.141", "N 3.238 3.785 50.614", "Si 4.837 3.080 50.588", "Si 3.049 5.522 50.591", "Si 1.829 2.754 50.599", "N 4.667 1.336 50.597", "N -3.055 6.246 50.610", "N 0.403 3.772 50.611", "N -0.613 6.010 52.189", "Si 1.636 0.048 52.069", "Si -0.424 4.271 52.068", "Si 4.649 0.376 52.059", "N 1.835 1.779 52.029", "N -2.022 3.577 52.020", "N 2.199 6.006 52.019", "N 3.236 3.788 53.620", "Si 4.842 3.139 53.479", "Si 2.994 5.503 53.480", "Si 1.870 2.722 53.487", "N 4.684 1.425 53.425", "N -3.141 6.222 53.433", "N 0.465 3.716 53.435", "H 5.633 3.572 54.653", "H 2.220 5.972 54.652", "H 1.851 1.821 54.662", "H 4.389 0.978 54.283", "H -2.613 6.195 54.295", "H 0.223 4.189 54.295", "Si 3.540 6.641 39.207", "Si 1.001 2.710 39.283", "Si 5.756 2.472 38.949", "N -0.384 1.706 39.023", "N 4.599 1.148 38.900"]}, "notes_on_the_results": {"warnings": ["In r²SCAN a site in the first atomic layer of Si is only 0.05 eV over the interface's lowest and gives a shift of +0.13 eV, so the shift hangs on which is taken.", "In r²SCAN a site in the third atomic layer of Si is only 0.06 eV over the interface's lowest and gives a shift of +0.47 eV, so the shift hangs on which is taken.", "The doped cell has a partly filled band. So its step includes the band bending in Si by any carriers that balance the dopant's charge, and isn't a change in the band offset.", "Inside β-Si₃N₄, r²SCAN puts B 0.72 eV lower in place of N, so the main value from there isn't counted from its lowest site."]}, "run_times": ["r²SCAN relaxation in our DFT code, 33 runs (165 to 166 atoms): 100 to 1,116 s each on 16 vCPUs (AMD EPYC).", "search of the dopant's sites with the learned potential PET-MAD (165 atoms): 825 s on 16 vCPUs (AMD EPYC).", "r²SCAN single point in our DFT code, 22 runs (2 to 165 atoms): 4 to 292 s each on 16 vCPUs (AMD EPYC, Intel Xeon).", "r²SCAN single point in our DFT code, 2 runs (165 atoms): 235 to 467 s each on 32 vCPUs (AMD EPYC).", "HSE06 single point in our DFT code, 6 runs (165 atoms): 73 to 339 s each on 16 vCPUs (AMD EPYC).", "run in our DFT code that needed a larger machine, 2 runs (165 atoms): 436 to 725 s each on 32 vCPUs (AMD EPYC).", "HSE06 single point in our DFT code, 2 runs (165 atoms): 345 to 645 s each on 60 vCPUs (AMD EPYC).", "HSE06 single point in our DFT code, 2 runs (165 atoms): 241 to 487 s each on 32 vCPUs (AMD EPYC).", "HSE06 single point in our DFT code, 3 runs (165 atoms): 1,879 to 2,552 s each on 60 vCPUs (AMD EPYC, Intel Xeon).", "r²SCAN band edges of a bulk crystal in our DFT code, 4 runs (2 to 14 atoms): 4 to 10 s each on 16 vCPUs (AMD EPYC).", "HSE06 band edges of a bulk crystal in our DFT code, 2 runs (2 to 14 atoms): 6 to 14 s each on 16 vCPUs (AMD EPYC)."]}